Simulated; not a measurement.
{"material": "CuPd(110) on TiO₂(100) (rutile structure)", "family": "metal films on oxides and halides", "design": {"metal": "CuPd(110)", "substrate": "TiO2(100)"}, "interface": "CuPd(110) on TiO₂(100) (rutile structure)", "metal_structure": "caesium chloride", "model": "A clean film on a clean face, at 0 K. It is strained to a common cell with at least six of its atoms to a layer, and never to a smaller one or a multiple of that, even where the two lattices match, so it usually meets the face at many different sites. The work of adhesion is the work to part them, or twice the metal's surface energy if that is less. The contact angle follows from it by the Young–Dupré equation.", "method": "r²SCAN+rVV10 with PAW, in the DFT code. The film was then moved to a slab of eight layers, relaxed beforehand in the face's smallest cell. The work to part, the DFT structure and the distances are on those eight layers, and the ceramic's surface energy is on four. Each material's crystal, the ceramic's surface energy, the metal's and an insulator's band edges were calculated once beforehand, and aren't among this design's timed runs. The crystals and edges are from the DFT code, and a surface energy whose method isn't given above is from the DFT code.", "check_against_measurements": {"summary": "The work of adhesion was compared with published wetting, mostly read at second hand (Harding 1970, Ogino 1973, Li 1992, Gladkikh 2015, and others). Nearly all is of liquid drops, whose works were divided by 0.78, the median ratio of the liquids' measured tensions to the calculated surface energies. On 46 pairs, changes were 0.73 J/m² off, against 0.84 for predicting none, but changes of substrate alone were no better than predicting none, and Fe, Co and Ni on silica came out about 1 J/m² too low. So the least change is supported only for a change of metal. A single contact angle, fitted to all pairs, does better, at 0.60. Pairs that reacted in the laboratory were left out, though some are allowed here, such as Ti on MgO. The angle was not scored, and the height and the barrier are unchecked. Three pairs that were found later, on Y₂O₃ and BaTiO₃, were missed by 0.4 to 0.6 J/m², and leave those figures nearly as they are. Only 16 of the listed crystals were compared, so the rest are unchecked, as are films of Sb, Bi and compounds.", "properties": {"work of adhesion": {"bar": "missed, with an error in a change of 0.73 J/m² where at most 0.45 was allowed, and 73% of signs right where 80% were needed", "least_change_taken_as_resolved": "0.8 J/m²"}}, "failed": {"a work of adhesion's change between two substrates": "an error in a change of 0.68 J/m², against a bar of 0.45 and 0.60 for predicting no change"}}, "known_limit": "The work to part is the strained film's, while the metal's surface energy is the unstrained one. The contact angle, the cap on the work of adhesion and any interface energy therefore mix the two, and may be biased where the strain changes the film's area by over 5%, as it does in this cell. The size of that bias wasn't calculated.", "warnings": ["There is no Hubbard U, and no spin unless the metal is a magnet, so electrons that pass to the oxide's cations are poorly described.", "The film is perfectly ordered, and none of its elements is let gather at a face. Its contact angle is only formal."], "caution": "Some of these results are doubtful; see the notes after them.", "work_of_adhesion_J_per_m2": 0.93, "work_to_part_J_per_m2": 0.93, "work_to_part_before_sides_relax_J_per_m2": null, "work_to_part_by_PET_MAD_J_per_m2": null, "given_back_as_sides_relax_J_per_m2": null, "contact_angle_degrees": null, "metal_surface_energy_J_per_m2": 1.95, "ceramic_surface_energy_mean_of_both_faces_J_per_m2": 1.16, "first_layer_above_highest_ceramic_atom_angstrom": 1.78, "first_layer_to_nearest_ceramic_atom": {"Cu–O": {"least_angstrom": 1.98, "mean_angstrom": 2.36, "film_atoms": 6, "film_atoms_near_the_least": 4, "near_means_within_angstrom": 0.35}, "Cu–Ti": {"least_angstrom": 2.98, "mean_angstrom": 3.23, "film_atoms": 6, "film_atoms_near_the_least": 4, "near_means_within_angstrom": 0.35}, "Pd–O": {"least_angstrom": 2.12, "mean_angstrom": 2.59, "film_atoms": 6, "film_atoms_near_the_least": 2, "near_means_within_angstrom": 0.35}, "Pd–Ti": {"least_angstrom": 2.87, "mean_angstrom": 3.31, "film_atoms": 6, "film_atoms_near_the_least": 2, "near_means_within_angstrom": 0.35}}, "in_the_top_angstrom_of_a_cell_of_the_bare_face": "1 O and 1 Ti", "area_angstrom2": 81.2, "film_principal_strains": [0.0556, 0.0302], "angle_as_laid_between_film_shortest_in_plane_bond_and_face_shortest_repeat_degrees": 34.6, "k_mesh": [3, 3, 1], "electron_barrier_with_HSE06_edges_eV": null, "ceramic_HSE06_gap_on_its_mesh_eV": 3.39, "barrier_range_over_the_middle_atoms_eV": null, "barrier_definition": "The bulk's HSE06 conduction edge, lined up on the electrostatic potential at the slab's middle atoms, less the slab's r²SCAN+rVV10 Fermi level. The range is the span of those atoms' line-ups. That span is between single sites of a thin, relaxed slab, and isn't the mean's error. In 173 test designs the innermost atoms alone moved the mean by at most about 0.25 eV.", "bulk_HSE06_and_r2SCAN_edges_seconds_on_16_CPUs": 7, "crystals": ["CuPd is indexed in Pm-3m, with a = 2.966 Å, as DFT relaxed it. It started from the Crystallography Open Database's entry 9008813, which PET-MAD relaxed first."], "structure_relaxed_by_PET_MAD": {"cell_angstrom": [[0.0, 8.855, 0.0], [-9.167, 0.0, 0.0], [0.0, 0.0, 27.929]], "elements": ["O", "O", "O", "O", "O", "O", "Ti", "Ti", "Ti", "Ti", "Ti", "Ti", "O", "O", "O", "O", "O", "O", "O", "O", "O", "O", "O", "O", "Ti", "Ti", "Ti", "Ti", "Ti", "Ti", "O", "O", "O", "O", "O", "O", "O", "O", "O", "O", "O", "O", "Ti", "Ti", "Ti", "Ti", "Ti", "Ti", "O", "O", "O", "O", "O", "O", "O", "O", "O", "O", "O", "O", "Ti", "Ti", "Ti", "Ti", "Ti", "Ti", "O", "O", "O", "O", "O", "O", "Pd", "Pd", "Pd", "Pd", "Pd", "Pd", "Cu", "Cu", "Cu", "Cu", "Cu", "Cu", "Pd", "Pd", "Pd", "Pd", "Pd", "Pd", "Cu", "Cu", "Cu", "Cu", "Cu", "Cu", "Pd", "Pd", "Pd", "Pd", "Pd", "Pd", "Cu", "Cu", "Cu", "Cu", "Cu", "Cu", "Pd", "Pd", "Pd", "Pd", "Pd", "Pd", "Cu", "Cu", "Cu", "Cu", "Cu", "Cu"], "positions_angstrom": [[-2.968, 0.0, 5.5], [-7.551, 0.0, 5.5], [-2.968, 2.952, 5.5], [-7.551, 2.952, 5.5], [-2.968, 5.904, 5.5], [-7.551, 5.904, 5.5], [-2.47, 1.476, 6.474], [-7.053, 1.476, 6.474], [-2.47, 4.428, 6.474], [-7.053, 4.428, 6.474], [-2.47, 7.38, 6.474], [-7.053, 7.38, 6.474], [-1.281, 8.855, 7.274], [-5.864, 8.855, 7.274], [-1.281, 2.951, 7.274], [-5.864, 2.951, 7.274], [-1.281, 5.903, 7.274], [-5.864, 5.903, 7.274], [-3.66, 1.476, 7.854], [-8.244, 1.476, 7.854], [-3.66, 4.428, 7.854], [-8.244, 4.428, 7.854], [-3.66, 7.38, 7.854], [-8.244, 7.38, 7.854], [-0.134, 0.001, 8.718], [-4.718, 0.001, 8.718], [-0.134, 2.953, 8.718], [-4.718, 2.953, 8.718], [-0.134, 5.904, 8.718], [-4.718, 5.904, 8.718], [-0.897, 1.476, 9.639], [-5.48, 1.476, 9.639], [-0.897, 4.428, 9.639], [-5.48, 4.428, 9.639], [-0.897, 7.38, 9.639], [-5.48, 7.38, 9.639], [-3.177, -0.002, 10.241], [-7.757, -0.002, 10.196], [-3.192, 2.942, 10.238], [-7.774, 2.95, 10.206], [-3.192, 5.91, 10.237], [-7.773, 5.903, 10.206], [-2.378, 1.474, 11.098], [-6.95, 1.473, 11.052], [-2.379, 4.43, 11.063], [-6.952, 4.431, 11.021], [-2.378, 7.385, 11.098], [-6.949, 7.39, 11.051], [-1.297, 8.853, 12.01], [-5.883, 8.852, 11.962], [-1.3, 2.941, 11.948], [-5.878, 2.951, 11.904], [-1.3, 5.912, 11.949], [-5.877, 5.904, 11.906], [-3.526, 1.455, 12.626], [-8.084, 1.459, 12.556], [-3.501, 4.425, 12.595], [-8.061, 4.426, 12.581], [-3.525, 7.393, 12.624], [-8.086, 7.391, 12.558], [-0.05, 8.851, 13.328], [-4.712, 8.852, 13.364], [-0.061, 2.966, 13.27], [-4.7, 2.955, 13.277], [-0.06, 5.883, 13.27], [-4.698, 5.892, 13.276], [-0.555, 1.509, 14.382], [-5.379, 1.517, 14.315], [-0.698, 4.426, 14.263], [-5.361, 4.424, 14.248], [-0.549, 7.342, 14.393], [-5.365, 7.333, 14.327], [-1.546, 8.789, 16.296], [-1.472, 13.231, 16.29], [-4.403, 8.794, 16.318], [-4.458, 13.227, 16.255], [-7.58, 8.803, 16.318], [-7.561, 13.229, 16.248], [-2.969, 11.046, 16.284], [-2.974, 6.556, 16.292], [-6.046, 10.932, 16.143], [-6.055, 6.679, 16.139], [-9.076, 10.962, 16.199], [-9.066, 6.646, 16.201], [-1.428, 10.978, 18.296], [-1.424, 6.528, 18.299], [-4.524, 10.968, 18.281], [-4.533, 6.537, 18.284], [-7.542, 10.982, 18.23], [-7.538, 6.538, 18.232], [-2.957, 8.75, 18.342], [-2.983, 13.182, 18.284], [-6.024, 8.758, 18.297], [-6.026, 13.174, 18.27], [-9.105, 8.752, 18.298], [-9.065, 13.183, 18.278], [-1.442, 8.736, 20.331], [-1.442, 13.163, 20.331], [-4.498, 8.736, 20.331], [-4.498, 13.163, 20.331], [-7.553, 8.736, 20.331], [-7.553, 13.163, 20.331], [-2.97, 10.949, 20.331], [-2.97, 6.522, 20.331], [-6.026, 10.949, 20.331], [-6.026, 6.522, 20.331], [-9.081, 10.949, 20.331], [-9.081, 6.522, 20.331], [-1.442, 10.949, 22.428], [-1.442, 6.522, 22.428], [-4.498, 10.949, 22.428], [-4.498, 6.522, 22.428], [-7.553, 10.949, 22.428], [-7.553, 6.522, 22.428], [-2.97, 8.736, 22.428], [-2.97, 13.163, 22.428], [-6.026, 8.736, 22.428], [-6.026, 13.163, 22.428], [-9.081, 8.736, 22.428], [-9.081, 13.163, 22.428]]}, "structure_relaxed_by_DFT": {"cell_angstrom": [[0.0, 8.855, 0.0], [-9.167, 0.0, 0.0], [0.0, 0.0, 37.03]], "elements": ["O", "O", "O", "O", "O", "O", "Ti", "Ti", "Ti", "Ti", "Ti", "Ti", "O", "O", "O", "O", "O", "O", "O", "O", "O", "O", "O", "O", "Ti", "Ti", "Ti", "Ti", "Ti", "Ti", "O", "O", "O", "O", "O", "O", "O", "O", "O", "O", "O", "O", "Ti", "Ti", "Ti", "Ti", "Ti", "Ti", "O", "O", "O", "O", "O", "O", "O", "O", "O", "O", "O", "O", "Ti", "Ti", "Ti", "Ti", "Ti", "Ti", "O", "O", "O", "O", "O", "O", "O", "O", "O", "O", "O", "O", "Ti", "Ti", "Ti", "Ti", "Ti", "Ti", "O", "O", "O", "O", "O", "O", "O", "O", "O", "O", "O", "O", "Ti", "Ti", "Ti", "Ti", "Ti", "Ti", "O", "O", "O", "O", "O", "O", "O", "O", "O", "O", "O", "O", "Ti", "Ti", "Ti", "Ti", "Ti", "Ti", "O", "O", "O", "O", "O", "O", "O", "O", "O", "O", "O", "O", "Ti", "Ti", "Ti", "Ti", "Ti", "Ti", "O", "O", "O", "O", "O", "O", "Pd", "Pd", "Pd", "Pd", "Pd", "Pd", "Cu", "Cu", "Cu", "Cu", "Cu", "Cu", "Pd", "Pd", "Pd", "Pd", "Pd", "Pd", "Cu", "Cu", "Cu", "Cu", "Cu", "Cu", "Pd", "Pd", "Pd", "Pd", "Pd", "Pd", "Cu", "Cu", "Cu", "Cu", "Cu", "Cu", "Pd", "Pd", "Pd", "Pd", "Pd", "Pd", "Cu", "Cu", "Cu", "Cu", "Cu", "Cu"], "positions_angstrom": [[-2.955, -0.146, 5.578], [-7.544, -0.146, 5.58], [-2.955, 2.806, 5.578], [-7.544, 2.806, 5.58], [-2.955, 5.758, 5.578], [-7.544, 5.758, 5.58], [-2.452, 1.33, 6.549], [-7.04, 1.33, 6.551], [-2.452, 4.282, 6.549], [-7.04, 4.282, 6.551], [-2.452, 7.234, 6.549], [-7.04, 7.234, 6.551], [-1.257, -0.146, 7.335], [-5.841, -0.146, 7.333], [-1.257, 2.806, 7.335], [-5.841, 2.806, 7.333], [-1.257, 5.758, 7.335], [-5.841, 5.758, 7.333], [-3.686, 1.334, 17.133], [-8.29, 1.338, 17.134], [-3.683, 4.287, 17.139], [-8.288, 4.287, 17.139], [-3.686, 7.24, 17.133], [-8.29, 7.235, 17.134], [-0.09, -0.141, 17.983], [-4.662, -0.141, 17.969], [-0.092, 2.809, 17.976], [-4.648, 2.805, 17.948], [-0.094, 5.765, 17.977], [-4.649, 5.77, 17.949], [-0.938, 1.327, 18.918], [-5.503, 1.334, 18.887], [-0.944, 4.288, 18.908], [-5.508, 4.288, 18.884], [-0.938, 7.248, 18.919], [-5.502, 7.241, 18.888], [-3.225, -0.139, 19.486], [-7.788, -0.14, 19.429], [-3.237, 2.803, 19.483], [-7.811, 2.812, 19.449], [-3.237, 5.775, 19.483], [-7.811, 5.766, 19.449], [-2.371, 1.334, 20.324], [-6.929, 1.331, 20.274], [-2.38, 4.289, 20.298], [-6.917, 4.29, 20.231], [-2.371, 7.244, 20.326], [-6.929, 7.247, 20.276], [-1.335, -0.138, 21.258], [-5.899, -0.137, 21.183], [-1.327, 2.801, 21.179], [-5.897, 2.812, 21.14], [-1.327, 5.777, 21.18], [-5.896, 5.765, 21.141], [-3.542, 1.323, 21.863], [-8.106, 1.314, 21.772], [-3.524, 4.289, 21.83], [-8.069, 4.291, 21.807], [-3.542, 7.256, 21.865], [-8.106, 7.266, 21.772], [-0.051, -0.136, 22.554], [-4.707, -0.137, 22.583], [-0.054, 2.836, 22.478], [-4.702, 2.818, 22.513], [-0.056, 5.744, 22.48], [-4.704, 5.762, 22.516], [-0.557, 1.383, 23.612], [-5.409, 1.382, 23.527], [-0.752, 4.289, 23.435], [-5.415, 4.288, 23.456], [-0.56, 7.202, 23.609], [-5.418, 7.202, 23.52], [-3.709, 1.333, 12.527], [-8.289, 1.332, 12.525], [-3.709, 4.284, 12.527], [-8.289, 4.284, 12.524], [-3.709, 7.236, 12.527], [-8.289, 7.236, 12.525], [-0.078, -0.143, 13.385], [-4.669, -0.143, 13.396], [-0.076, 2.808, 13.384], [-4.669, 2.809, 13.396], [-0.076, 5.761, 13.384], [-4.669, 5.761, 13.397], [-0.941, 1.334, 14.304], [-5.529, 1.332, 14.307], [-0.941, 4.285, 14.305], [-5.53, 4.284, 14.308], [-0.941, 7.236, 14.304], [-5.53, 7.237, 14.307], [-3.234, -0.142, 14.826], [-7.82, -0.142, 14.83], [-3.235, 2.81, 14.828], [-7.819, 2.81, 14.829], [-3.235, 5.761, 14.828], [-7.819, 5.761, 14.829], [-2.35, 1.333, 15.686], [-6.952, 1.334, 15.701], [-2.35, 4.287, 15.681], [-6.953, 4.287, 15.699], [-2.35, 7.24, 15.686], [-6.953, 7.239, 15.702], [-1.412, -0.142, 16.601], [-5.996, -0.142, 16.605], [-1.414, 2.809, 16.604], [-5.994, 2.81, 16.602], [-1.414, 5.763, 16.604], [-5.994, 5.762, 16.602], [-3.644, 1.331, 7.936], [-8.228, 1.331, 7.939], [-3.644, 4.283, 7.936], [-8.228, 4.283, 7.939], [-3.644, 7.234, 7.936], [-8.228, 7.234, 7.939], [-0.115, -0.145, 8.792], [-4.696, -0.145, 8.786], [-0.116, 2.807, 8.792], [-4.696, 2.807, 8.786], [-0.116, 5.758, 8.792], [-4.696, 5.758, 8.786], [-0.935, 1.331, 9.684], [-5.517, 1.331, 9.681], [-0.935, 4.283, 9.684], [-5.517, 4.283, 9.681], [-0.935, 7.235, 9.684], [-5.517, 7.234, 9.681], [-3.218, -0.144, 10.23], [-7.799, -0.144, 10.229], [-3.218, 2.807, 10.23], [-7.799, 2.807, 10.229], [-3.218, 5.759, 10.23], [-7.8, 5.759, 10.229], [-2.387, 1.332, 11.121], [-6.96, 1.332, 11.114], [-2.387, 4.283, 11.122], [-6.96, 4.283, 11.115], [-2.387, 7.235, 11.121], [-6.96, 7.235, 11.114], [-1.409, -0.144, 12.003], [-5.992, -0.144, 12.001], [-1.409, 2.808, 12.003], [-5.992, 2.808, 12.002], [-1.409, 5.759, 12.002], [-5.992, 5.759, 12.002], [-1.521, 8.75, 25.421], [-1.464, 13.176, 25.432], [-4.388, 8.751, 25.434], [-4.418, 13.175, 25.366], [-7.55, 8.745, 25.467], [-7.552, 13.174, 25.397], [-2.952, 10.981, 25.445], [-2.955, 6.513, 25.442], [-6.073, 10.879, 25.288], [-6.07, 6.609, 25.293], [-9.002, 10.893, 25.345], [-9.0, 6.591, 25.347], [-1.391, 10.978, 27.415], [-1.393, 6.539, 27.414], [-4.528, 10.979, 27.399], [-4.525, 6.54, 27.4], [-7.522, 10.986, 27.38], [-7.523, 6.53, 27.382], [-2.944, 8.761, 27.451], [-2.966, 13.189, 27.414], [-6.0, 8.761, 27.422], [-6.005, 13.191, 27.382], [-9.086, 8.762, 27.421], [-9.054, 13.19, 27.405], [-1.425, 8.74, 29.429], [-1.425, 13.168, 29.429], [-4.481, 8.74, 29.429], [-4.481, 13.168, 29.429], [-7.536, 8.74, 29.429], [-7.536, 13.168, 29.429], [-2.953, 10.954, 29.429], [-2.953, 6.526, 29.429], [-6.008, 10.954, 29.429], [-6.008, 6.526, 29.429], [-9.064, 10.954, 29.429], [-9.064, 6.526, 29.429], [-1.425, 10.954, 31.526], [-1.425, 6.526, 31.526], [-4.481, 10.954, 31.526], [-4.481, 6.526, 31.526], [-7.536, 10.954, 31.526], [-7.536, 6.526, 31.526], [-2.953, 8.74, 31.526], [-2.953, 13.168, 31.526], [-6.008, 8.74, 31.526], [-6.008, 13.168, 31.526], [-9.064, 8.74, 31.526], [-9.064, 13.168, 31.526]]}, "notes_on_the_results": {"warnings": ["The energies of rutile's (100) slabs converge slowly with their thickness, and no thicker one was tried under this film."], "why_null": "work_to_part_before_sides_relax_J_per_m2, work_to_part_by_PET_MAD_J_per_m2 and given_back_as_sides_relax_J_per_m2 weren't calculated for the slabs that give the work to part. Values of electron_barrier_with_HSE06_edges_eV, barrier_range_over_the_middle_atoms_eV and contact_angle_degrees that aren't known to be sound are left out."}, "run_times": ["search of a film's placings with PET-MAD (120 atoms): 75 s on 16 vCPUs (AMD EPYC).", "r²SCAN+rVV10 relaxation of a slab, 5 runs (48 to 120 atoms): 62 to 327 s each on 16 vCPUs (AMD EPYC, Intel Xeon).", "r²SCAN+rVV10 relaxation of a joined cell (192 atoms): 668 s on 32 vCPUs (AMD EPYC).", "r²SCAN+rVV10 relaxation of a bare slab, 2 runs (144 atoms): 68 to 212 s each on 16 vCPUs (AMD EPYC).", "r²SCAN+rVV10 relaxation of a bare film in the DFT code, 2 runs (48 atoms): 79 to 91 s each on 16 vCPUs (AMD EPYC, Intel Xeon)."]}